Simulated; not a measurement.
{"series": "Core levels after adsorption of Hhfac on hydroxylated HfO₂", "what_changes": "its form and face", "about": "These values are gathered from the members' own records, and the series may have further members that aren't given here. A pair of members is compared in the methods that have both. The methods disagree on it if two put it in opposite orders, each by more than any stated margin, and it's otherwise too close to tell if one is within that margin. Signs are counted likewise. A percentage is null where the mean size is within the margin. Agreement between methods doesn't show that they're right.", "quantities": [{"quantity": "F 1s binding energy from the clean face's vacuum level, in eV", "methods_and_checks": ["Plane-wave PAW DFT in VASP 6.6.1, as the difference of total energies with and without a core hole, corrected on a surface for the hole's periodic images. Each functional takes the same structure, which r²SCAN+rVV10 in our DFT code relaxed, mostly from a learned potential's proposal. Each element's binding energies are tied to one measured line, so the functionals' agreement on their size shows little, and it's their changes between members that test them. The runs have a frozen core, and on our test molecules r²SCAN's 2p shifts of Al, Si, P and S were on average 6 to 7% larger than all-electron PySCF's, by up to 0.6 eV, and some metals' were off by as large a share or more. A small shift whose initial- and final-state parts nearly cancel can be off by a larger one. A member with unlike atoms of an element gives the sort that its note names. Unless the quantity names an element, that atom can be of another element from one member to the next, as the one that binds comes first. Outside metals each face has its own zero, its vacuum level, so a change of binding energy between faces includes that of their potentials, and spectra wouldn't show it as it stands. Members can differ in their site and coverage, and their own records have the known errors."], "members": [{"member": "hydroxylated monoclinic HfO₂(-111), with 2.3 terminal OH and 2.3 bridging OH per nm²", "note": "1s of F in Hhfac, bonded to C, and to Hf of the surface; its sort is unchecked against measurements", "r²SCAN": 693.04, "HSE06": 693.06, "PBEsol": 692.92}, {"member": "hydroxylated monoclinic HfO₂(001), with 7.6 bridging OH per nm²", "note": "1s of F in Hhfac, bonded to C, and to Hf of the surface; its sort is unchecked against measurements", "r²SCAN": 693.58, "HSE06": 693.61, "PBEsol": 693.48}, {"member": "amorphous HfO₂ with 6.7 OH per nm²", "note": "1s of F in Hhfac, bonded to C, and to Hf of the surface; its sort is unchecked against measurements", "r²SCAN": 693.21, "HSE06": 693.26, "PBEsol": 693.07}], "agreement": {"margin": 0.1, "all methods": {"on_each_member's_sign": {"agree": 3, "disagree": 0}, "on_each_pair's_order": {"agree": 3, "disagree": 0}}, "HSE06 against r²SCAN": {"on_each_member's_sign": {"agree": 3, "disagree": 0}, "on_each_pair's_order": {"agree": 3, "disagree": 0}, "mean_difference": 0.0333, "mean_absolute_difference_as_percent_of_the_mean_size": 0.0, "mean_absolute_difference_in_changes_between_members_as_percent_of_their_mean_size": 5.6}, "PBEsol against r²SCAN": {"on_each_member's_sign": {"agree": 3, "disagree": 0}, "on_each_pair's_order": {"agree": 3, "disagree": 0}, "mean_difference": -0.12, "mean_absolute_difference_as_percent_of_the_mean_size": 0.0, "mean_absolute_difference_in_changes_between_members_as_percent_of_their_mean_size": 7.4}}}, {"quantity": "shift from free Hhfac's F bonded to C, in eV", "methods_and_checks": ["Plane-wave PAW DFT in VASP 6.6.1, as the difference of total energies with and without a core hole, corrected on a surface for the hole's periodic images. Each functional takes the same structure, which r²SCAN+rVV10 in our DFT code relaxed, mostly from a learned potential's proposal. Each element's binding energies are tied to one measured line, so the functionals' agreement on their size shows little, and it's their changes between members that test them. The runs have a frozen core, and on our test molecules r²SCAN's 2p shifts of Al, Si, P and S were on average 6 to 7% larger than all-electron PySCF's, by up to 0.6 eV, and some metals' were off by as large a share or more. A small shift whose initial- and final-state parts nearly cancel can be off by a larger one. A member with unlike atoms of an element gives the sort that its note names. Unless the quantity names an element, that atom can be of another element from one member to the next, as the one that binds comes first. Outside metals each face has its own zero, its vacuum level, so a change of binding energy between faces includes that of their potentials, and spectra wouldn't show it as it stands. Members can differ in their site and coverage, and their own records have the known errors."], "members": [{"member": "hydroxylated monoclinic HfO₂(-111), with 2.3 terminal OH and 2.3 bridging OH per nm²", "note": "1s of F in Hhfac, bonded to C, and to Hf of the surface; counted from free Hhfac's F bonded to C (the one at 694.42 eV in r²SCAN, 1.35 Å from its heavy neighbour); its sort is unchecked against measurements", "r²SCAN": -1.38, "HSE06": -1.42, "PBEsol": -1.46}, {"member": "hydroxylated monoclinic HfO₂(001), with 7.6 bridging OH per nm²", "note": "1s of F in Hhfac, bonded to C, and to Hf of the surface; counted from free Hhfac's F bonded to C (the mean of 3 such atoms, at 694.56 eV in r²SCAN, which lie from 694.52 to 694.63); its sort is unchecked against measurements", "r²SCAN": -0.97, "HSE06": -0.98, "PBEsol": -1.04}, {"member": "amorphous HfO₂ with 6.7 OH per nm²", "note": "1s of F in Hhfac, bonded to C, and to Hf of the surface; counted from free Hhfac's F bonded to C (the one at 694.41 eV in r²SCAN, 1.32 Å from its heavy neighbour); its sort is unchecked against measurements", "r²SCAN": -1.19, "HSE06": -1.21, "PBEsol": -1.29}], "agreement": {"margin": 0.1, "all methods": {"on_each_member's_sign": {"agree": 3, "disagree": 0}, "on_each_pair's_order": {"agree": 3, "disagree": 0}}, "HSE06 against r²SCAN": {"on_each_member's_sign": {"agree": 3, "disagree": 0}, "on_each_pair's_order": {"agree": 3, "disagree": 0}, "mean_difference": -0.0233, "mean_absolute_difference_as_percent_of_the_mean_size": 2.0, "mean_absolute_difference_in_changes_between_members_as_percent_of_their_mean_size": 7.3}, "PBEsol against r²SCAN": {"on_each_member's_sign": {"agree": 3, "disagree": 0}, "on_each_pair's_order": {"agree": 3, "disagree": 0}, "mean_difference": -0.0833, "mean_absolute_difference_as_percent_of_the_mean_size": 7.1, "mean_absolute_difference_in_changes_between_members_as_percent_of_their_mean_size": 7.3}}}, {"quantity": "O 1s binding energy from the clean face's vacuum level, in eV", "methods_and_checks": ["Plane-wave PAW DFT in VASP 6.6.1, as the difference of total energies with and without a core hole, corrected on a surface for the hole's periodic images. Each functional takes the same structure, which r²SCAN+rVV10 in our DFT code relaxed, mostly from a learned potential's proposal. Each element's binding energies are tied to one measured line, so the functionals' agreement on their size shows little, and it's their changes between members that test them. The runs have a frozen core, and on our test molecules r²SCAN's 2p shifts of Al, Si, P and S were on average 6 to 7% larger than all-electron PySCF's, by up to 0.6 eV, and some metals' were off by as large a share or more. A small shift whose initial- and final-state parts nearly cancel can be off by a larger one. A member with unlike atoms of an element gives the sort that its note names. Unless the quantity names an element, that atom can be of another element from one member to the next, as the one that binds comes first. Outside metals each face has its own zero, its vacuum level, so a change of binding energy between faces includes that of their potentials, and spectra wouldn't show it as it stands. Members can differ in their site and coverage, and their own records have the known errors."], "members": [{"member": "hydroxylated monoclinic HfO₂(-111), with 2.3 terminal OH and 2.3 bridging OH per nm²", "note": "1s of O in Hhfac, bonded to C, and to Hf of the surface; its sort is unchecked against measurements", "r²SCAN": 536.82, "HSE06": 536.75, "PBEsol": 536.83}, {"member": "hydroxylated monoclinic HfO₂(001), with 7.6 bridging OH per nm²", "note": "1s of O in Hhfac, bonded to C, and to Hf of the surface; its sort is unchecked against measurements", "r²SCAN": 536.53, "HSE06": 536.49, "PBEsol": 536.59}, {"member": "amorphous HfO₂ with 6.7 OH per nm²", "note": "1s of O in Hhfac, bonded to H and C, and to Hf of the surface; its sort is unchecked against measurements", "r²SCAN": 538.11, "HSE06": 538.18, "PBEsol": 538.05}]}, {"quantity": "shift from free Hhfac's O bonded to C, in eV", "methods_and_checks": ["Plane-wave PAW DFT in VASP 6.6.1, as the difference of total energies with and without a core hole, corrected on a surface for the hole's periodic images. Each functional takes the same structure, which r²SCAN+rVV10 in our DFT code relaxed, mostly from a learned potential's proposal. Each element's binding energies are tied to one measured line, so the functionals' agreement on their size shows little, and it's their changes between members that test them. The runs have a frozen core, and on our test molecules r²SCAN's 2p shifts of Al, Si, P and S were on average 6 to 7% larger than all-electron PySCF's, by up to 0.6 eV, and some metals' were off by as large a share or more. A small shift whose initial- and final-state parts nearly cancel can be off by a larger one. A member with unlike atoms of an element gives the sort that its note names. Unless the quantity names an element, that atom can be of another element from one member to the next, as the one that binds comes first. Outside metals each face has its own zero, its vacuum level, so a change of binding energy between faces includes that of their potentials, and spectra wouldn't show it as it stands. Members can differ in their site and coverage, and their own records have the known errors."], "members": [{"member": "hydroxylated monoclinic HfO₂(-111), with 2.3 terminal OH and 2.3 bridging OH per nm²", "note": "1s of O in Hhfac, bonded to C, and to Hf of the surface; counted from free Hhfac's O bonded to C; its sort is unchecked against measurements", "r²SCAN": -2.09, "HSE06": -2.16, "PBEsol": -2.11}, {"member": "hydroxylated monoclinic HfO₂(001), with 7.6 bridging OH per nm²", "note": "1s of O in Hhfac, bonded to C, and to Hf of the surface; counted from free Hhfac's O bonded to C; its sort is unchecked against measurements", "r²SCAN": -2.37, "HSE06": -2.42, "PBEsol": -2.35}, {"member": "amorphous HfO₂ with 6.7 OH per nm²", "note": "1s of O in Hhfac, bonded to C, and to Hf of the surface; counted from free Hhfac's O bonded to C; its sort is unchecked against measurements", "r²SCAN": -2.27, "HSE06": -2.32, "PBEsol": -2.29}], "agreement": {"margin": 0.1, "all methods": {"on_each_member's_sign": {"agree": 3, "disagree": 0}, "on_each_pair's_order": {"agree": 2, "disagree": 0, "too_close_to_tell": 1}}, "HSE06 against r²SCAN": {"on_each_member's_sign": {"agree": 3, "disagree": 0}, "on_each_pair's_order": {"agree": 2, "disagree": 0, "too_close_to_tell": 1}, "mean_difference": -0.0567, "mean_absolute_difference_as_percent_of_the_mean_size": 2.5, "mean_absolute_difference_in_changes_between_members_as_percent_of_their_mean_size": 7.1}, "PBEsol against r²SCAN": {"on_each_member's_sign": {"agree": 3, "disagree": 0}, "on_each_pair's_order": {"agree": 2, "disagree": 0, "too_close_to_tell": 1}, "mean_difference": -0.00667, "mean_absolute_difference_as_percent_of_the_mean_size": 0.9, "mean_absolute_difference_in_changes_between_members_as_percent_of_their_mean_size": 14.3}}}, {"quantity": "C 1s binding energy from the clean face's vacuum level, in eV", "methods_and_checks": ["Plane-wave PAW DFT in VASP 6.6.1, as the difference of total energies with and without a core hole, corrected on a surface for the hole's periodic images. Each functional takes the same structure, which r²SCAN+rVV10 in our DFT code relaxed, mostly from a learned potential's proposal. Each element's binding energies are tied to one measured line, so the functionals' agreement on their size shows little, and it's their changes between members that test them. The runs have a frozen core, and on our test molecules r²SCAN's 2p shifts of Al, Si, P and S were on average 6 to 7% larger than all-electron PySCF's, by up to 0.6 eV, and some metals' were off by as large a share or more. A small shift whose initial- and final-state parts nearly cancel can be off by a larger one. A member with unlike atoms of an element gives the sort that its note names. Unless the quantity names an element, that atom can be of another element from one member to the next, as the one that binds comes first. Outside metals each face has its own zero, its vacuum level, so a change of binding energy between faces includes that of their potentials, and spectra wouldn't show it as it stands. Members can differ in their site and coverage, and their own records have the known errors."], "members": [{"member": "hydroxylated monoclinic HfO₂(-111), with 2.3 terminal OH and 2.3 bridging OH per nm²", "note": "1s of C in Hhfac, bonded to O and 2 C, and to O of the surface; its sort is unchecked against measurements", "r²SCAN": 294.12, "HSE06": 294.3, "PBEsol": 294.01}, {"member": "hydroxylated monoclinic HfO₂(001), with 7.6 bridging OH per nm²", "note": "1s of C in Hhfac, bonded to O and 2 C, and to O of the surface; its sort is unchecked against measurements", "r²SCAN": 294.11, "HSE06": 294.32, "PBEsol": 294.0}, {"member": "amorphous HfO₂ with 6.7 OH per nm²", "note": "1s of C in Hhfac, bonded to O and 2 C, and to O of the surface; its sort is unchecked against measurements", "r²SCAN": 293.52, "HSE06": 293.73, "PBEsol": 293.41}], "agreement": {"margin": 0.1, "all methods": {"on_each_member's_sign": {"agree": 3, "disagree": 0}, "on_each_pair's_order": {"agree": 2, "disagree": 0, "too_close_to_tell": 1}}, "HSE06 against r²SCAN": {"on_each_member's_sign": {"agree": 3, "disagree": 0}, "on_each_pair's_order": {"agree": 2, "disagree": 0, "too_close_to_tell": 1}, "mean_difference": 0.2, "mean_absolute_difference_as_percent_of_the_mean_size": 0.1, "mean_absolute_difference_in_changes_between_members_as_percent_of_their_mean_size": 5.0}, "PBEsol against r²SCAN": {"on_each_member's_sign": {"agree": 3, "disagree": 0}, "on_each_pair's_order": {"agree": 2, "disagree": 0, "too_close_to_tell": 1}, "mean_difference": -0.11, "mean_absolute_difference_as_percent_of_the_mean_size": 0.0, "mean_absolute_difference_in_changes_between_members_as_percent_of_their_mean_size": 0.0}}}, {"quantity": "shift from free Hhfac's C bonded to O and 2 C, in eV", "methods_and_checks": ["Plane-wave PAW DFT in VASP 6.6.1, as the difference of total energies with and without a core hole, corrected on a surface for the hole's periodic images. Each functional takes the same structure, which r²SCAN+rVV10 in our DFT code relaxed, mostly from a learned potential's proposal. Each element's binding energies are tied to one measured line, so the functionals' agreement on their size shows little, and it's their changes between members that test them. The runs have a frozen core, and on our test molecules r²SCAN's 2p shifts of Al, Si, P and S were on average 6 to 7% larger than all-electron PySCF's, by up to 0.6 eV, and some metals' were off by as large a share or more. A small shift whose initial- and final-state parts nearly cancel can be off by a larger one. A member with unlike atoms of an element gives the sort that its note names. Unless the quantity names an element, that atom can be of another element from one member to the next, as the one that binds comes first. Outside metals each face has its own zero, its vacuum level, so a change of binding energy between faces includes that of their potentials, and spectra wouldn't show it as it stands. Members can differ in their site and coverage, and their own records have the known errors."], "members": [{"member": "hydroxylated monoclinic HfO₂(-111), with 2.3 terminal OH and 2.3 bridging OH per nm²", "note": "1s of C in Hhfac, bonded to O and 2 C, and to O of the surface; counted from free Hhfac's C bonded to O and 2 C (the one at 294.33 eV in r²SCAN, 1.31, 1.36 and 1.52 Å from its heavy neighbours); its sort is unchecked against measurements", "r²SCAN": -0.21, "HSE06": -0.18, "PBEsol": -0.25}, {"member": "hydroxylated monoclinic HfO₂(001), with 7.6 bridging OH per nm²", "note": "1s of C in Hhfac, bonded to O and 2 C, and to O of the surface; counted from free Hhfac's C bonded to O and 2 C (the one at 294.33 eV in r²SCAN, 1.31, 1.36 and 1.52 Å from its heavy neighbours); its sort is unchecked against measurements", "r²SCAN": -0.22, "HSE06": -0.17, "PBEsol": -0.26}, {"member": "amorphous HfO₂ with 6.7 OH per nm²", "note": "1s of C in Hhfac, bonded to O and 2 C, and to O of the surface; counted from free Hhfac's C bonded to O and 2 C (the one at 294.33 eV in r²SCAN, 1.31, 1.36 and 1.52 Å from its heavy neighbours); its sort is unchecked against measurements", "r²SCAN": -0.81, "HSE06": -0.75, "PBEsol": -0.85}], "agreement": {"margin": 0.1, "all methods": {"on_each_member's_sign": {"agree": 3, "disagree": 0}, "on_each_pair's_order": {"agree": 2, "disagree": 0, "too_close_to_tell": 1}}, "HSE06 against r²SCAN": {"on_each_member's_sign": {"agree": 3, "disagree": 0}, "on_each_pair's_order": {"agree": 2, "disagree": 0, "too_close_to_tell": 1}, "mean_difference": 0.0467, "mean_absolute_difference_as_percent_of_the_mean_size": 11.3, "mean_absolute_difference_in_changes_between_members_as_percent_of_their_mean_size": 5.0}, "PBEsol against r²SCAN": {"on_each_member's_sign": {"agree": 3, "disagree": 0}, "on_each_pair's_order": {"agree": 2, "disagree": 0, "too_close_to_tell": 1}, "mean_difference": -0.04, "mean_absolute_difference_as_percent_of_the_mean_size": 9.7, "mean_absolute_difference_in_changes_between_members_as_percent_of_their_mean_size": 0.0}}}, {"quantity": "shift from free Hhfac's O bonded to H and C, in eV", "methods_and_checks": ["Plane-wave PAW DFT in VASP 6.6.1, as the difference of total energies with and without a core hole, corrected on a surface for the hole's periodic images. Each functional takes the same structure, which r²SCAN+rVV10 in our DFT code relaxed, mostly from a learned potential's proposal. Each element's binding energies are tied to one measured line, so the functionals' agreement on their size shows little, and it's their changes between members that test them. The runs have a frozen core, and on our test molecules r²SCAN's 2p shifts of Al, Si, P and S were on average 6 to 7% larger than all-electron PySCF's, by up to 0.6 eV, and some metals' were off by as large a share or more. A small shift whose initial- and final-state parts nearly cancel can be off by a larger one. A member with unlike atoms of an element gives the sort that its note names. Unless the quantity names an element, that atom can be of another element from one member to the next, as the one that binds comes first. Outside metals each face has its own zero, its vacuum level, so a change of binding energy between faces includes that of their potentials, and spectra wouldn't show it as it stands. Members can differ in their site and coverage, and their own records have the known errors."], "members": [{"member": "hydroxylated monoclinic HfO₂(-111), with 2.3 terminal OH and 2.3 bridging OH per nm²", "note": "1s of O in Hhfac, bonded to H and C; counted from free Hhfac's O bonded to H and C; its sort is unchecked against measurements", "r²SCAN": -1.68, "HSE06": -1.63, "PBEsol": -1.67}, {"member": "hydroxylated monoclinic HfO₂(001), with 7.6 bridging OH per nm²", "note": "1s of O in Hhfac, bonded to H and C; counted from free Hhfac's O bonded to H and C; its sort is unchecked against measurements", "r²SCAN": -1.87, "HSE06": -1.8, "PBEsol": -1.87}, {"member": "amorphous HfO₂ with 6.7 OH per nm²", "note": "1s of O in Hhfac, bonded to H and C, and to Hf of the surface; counted from free Hhfac's O bonded to H and C; its sort is unchecked against measurements", "r²SCAN": -2.32, "HSE06": -2.23, "PBEsol": -2.34}], "agreement": {"margin": 0.1, "all methods": {"on_each_member's_sign": {"agree": 3, "disagree": 0}, "on_each_pair's_order": {"agree": 3, "disagree": 0}}, "HSE06 against r²SCAN": {"on_each_member's_sign": {"agree": 3, "disagree": 0}, "on_each_pair's_order": {"agree": 3, "disagree": 0}, "mean_difference": 0.07, "mean_absolute_difference_as_percent_of_the_mean_size": 3.6, "mean_absolute_difference_in_changes_between_members_as_percent_of_their_mean_size": 6.2}, "PBEsol against r²SCAN": {"on_each_member's_sign": {"agree": 3, "disagree": 0}, "on_each_pair's_order": {"agree": 3, "disagree": 0}, "mean_difference": -0.00333, "mean_absolute_difference_as_percent_of_the_mean_size": 0.5, "mean_absolute_difference_in_changes_between_members_as_percent_of_their_mean_size": 4.7}}}, {"quantity": "shift from free Hhfac's C bonded to 3 F and C, in eV", "methods_and_checks": ["Plane-wave PAW DFT in VASP 6.6.1, as the difference of total energies with and without a core hole, corrected on a surface for the hole's periodic images. Each functional takes the same structure, which r²SCAN+rVV10 in our DFT code relaxed, mostly from a learned potential's proposal. Each element's binding energies are tied to one measured line, so the functionals' agreement on their size shows little, and it's their changes between members that test them. The runs have a frozen core, and on our test molecules r²SCAN's 2p shifts of Al, Si, P and S were on average 6 to 7% larger than all-electron PySCF's, by up to 0.6 eV, and some metals' were off by as large a share or more. A small shift whose initial- and final-state parts nearly cancel can be off by a larger one. A member with unlike atoms of an element gives the sort that its note names. Unless the quantity names an element, that atom can be of another element from one member to the next, as the one that binds comes first. Outside metals each face has its own zero, its vacuum level, so a change of binding energy between faces includes that of their potentials, and spectra wouldn't show it as it stands. Members can differ in their site and coverage, and their own records have the known errors."], "members": [{"member": "hydroxylated monoclinic HfO₂(-111), with 2.3 terminal OH and 2.3 bridging OH per nm²", "note": "1s of C in Hhfac, bonded to 3 F and C; counted from free Hhfac's C bonded to 3 F and C (the one at 299.11 eV in r²SCAN, 1.34, 1.34, 1.34 and 1.52 Å from its heavy neighbours); its sort is unchecked against measurements. Of its like atoms that share a line, only the one with the hole gives the shift. They differ in the gas, so a step to another member can include a change of atom.", "r²SCAN": -1.6, "HSE06": -1.58, "PBEsol": -1.6}, {"member": "hydroxylated monoclinic HfO₂(001), with 7.6 bridging OH per nm²", "note": "1s of C in Hhfac, bonded to 3 F and C; the mean of 1 at -1.51 and 1 at -1.31 in r²SCAN; counted from free Hhfac's C bonded to 3 F and C (the one at 298.76 eV in r²SCAN, 1.32, 1.34, 1.35 and 1.54 Å from its heavy neighbours) and free Hhfac's C bonded to 3 F and C (the one at 299.11 eV in r²SCAN, 1.34, 1.34, 1.34 and 1.52 Å from its heavy neighbours); its sort is unchecked against measurements", "r²SCAN": -1.41, "HSE06": -1.39, "PBEsol": -1.43}, {"member": "amorphous HfO₂ with 6.7 OH per nm²", "note": "1s of C in Hhfac, bonded to 3 F and C; the mean of 1 at -1.99 and 1 at -1.25 in r²SCAN; counted from free Hhfac's C bonded to 3 F and C (the one at 299.11 eV in r²SCAN, 1.34, 1.34, 1.34 and 1.52 Å from its heavy neighbours) and free Hhfac's C bonded to 3 F and C (the one at 298.76 eV in r²SCAN, 1.32, 1.34, 1.35 and 1.54 Å from its heavy neighbours); its own record has a doubt; its sort is unchecked against measurements. At least one line's energy was slow to settle, probably as electrons drifted into a level that the hole pulls down, so every functional's value may include some or all of that transfer.", "r²SCAN": -1.62, "HSE06": -1.58, "PBEsol": -1.67}], "agreement": {"margin": 0.1, "all methods": {"on_each_member's_sign": {"agree": 3, "disagree": 0}, "on_each_pair's_order": {"agree": 2, "disagree": 0, "too_close_to_tell": 1}}, "HSE06 against r²SCAN": {"on_each_member's_sign": {"agree": 3, "disagree": 0}, "on_each_pair's_order": {"agree": 2, "disagree": 0, "too_close_to_tell": 1}, "mean_difference": 0.0267, "mean_absolute_difference_as_percent_of_the_mean_size": 1.7, "mean_absolute_difference_in_changes_between_members_as_percent_of_their_mean_size": 9.5}, "PBEsol against r²SCAN": {"on_each_member's_sign": {"agree": 3, "disagree": 0}, "on_each_pair's_order": {"agree": 2, "disagree": 0, "too_close_to_tell": 1}, "mean_difference": -0.0233, "mean_absolute_difference_as_percent_of_the_mean_size": 1.5, "mean_absolute_difference_in_changes_between_members_as_percent_of_their_mean_size": 23.8}}}, {"quantity": "shift from free Hhfac's C bonded to H and 2 C, in eV", "methods_and_checks": ["Plane-wave PAW DFT in VASP 6.6.1, as the difference of total energies with and without a core hole, corrected on a surface for the hole's periodic images. Each functional takes the same structure, which r²SCAN+rVV10 in our DFT code relaxed, mostly from a learned potential's proposal. Each element's binding energies are tied to one measured line, so the functionals' agreement on their size shows little, and it's their changes between members that test them. The runs have a frozen core, and on our test molecules r²SCAN's 2p shifts of Al, Si, P and S were on average 6 to 7% larger than all-electron PySCF's, by up to 0.6 eV, and some metals' were off by as large a share or more. A small shift whose initial- and final-state parts nearly cancel can be off by a larger one. A member with unlike atoms of an element gives the sort that its note names. Unless the quantity names an element, that atom can be of another element from one member to the next, as the one that binds comes first. Outside metals each face has its own zero, its vacuum level, so a change of binding energy between faces includes that of their potentials, and spectra wouldn't show it as it stands. Members can differ in their site and coverage, and their own records have the known errors."], "members": [{"member": "hydroxylated monoclinic HfO₂(-111), with 2.3 terminal OH and 2.3 bridging OH per nm²", "note": "1s of C in Hhfac, bonded to H and 2 C; counted from free Hhfac's C bonded to H and 2 C; its sort is unchecked against measurements", "r²SCAN": -2.14, "HSE06": -2.11, "PBEsol": -2.13}, {"member": "hydroxylated monoclinic HfO₂(001), with 7.6 bridging OH per nm²", "note": "1s of C in Hhfac, bonded to H and 2 C; counted from free Hhfac's C bonded to H and 2 C; its sort is unchecked against measurements", "r²SCAN": -2.28, "HSE06": -2.23, "PBEsol": -2.24}, {"member": "amorphous HfO₂ with 6.7 OH per nm²", "note": "1s of C in Hhfac, bonded to H and 2 C; counted from free Hhfac's C bonded to H and 2 C; its sort is unchecked against measurements", "r²SCAN": -2.33, "HSE06": -2.27, "PBEsol": -2.35}], "agreement": {"margin": 0.1, "all methods": {"on_each_member's_sign": {"agree": 3, "disagree": 0}, "on_each_pair's_order": {"agree": 2, "disagree": 0, "too_close_to_tell": 1}}, "HSE06 against r²SCAN": {"on_each_member's_sign": {"agree": 3, "disagree": 0}, "on_each_pair's_order": {"agree": 2, "disagree": 0, "too_close_to_tell": 1}, "mean_difference": 0.0467, "mean_absolute_difference_as_percent_of_the_mean_size": 2.1, "mean_absolute_difference_in_changes_between_members_as_percent_of_their_mean_size": 15.8}, "PBEsol against r²SCAN": {"on_each_member's_sign": {"agree": 3, "disagree": 0}, "on_each_pair's_order": {"agree": 2, "disagree": 0, "too_close_to_tell": 1}, "mean_difference": 0.01, "mean_absolute_difference_as_percent_of_the_mean_size": 1.0, "mean_absolute_difference_in_changes_between_members_as_percent_of_their_mean_size": 31.6}}}, {"quantity": "shift from the substrate's own line, of a surface atom that the species has changed, in eV", "methods_and_checks": ["Plane-wave PAW DFT in VASP 6.6.1, as the difference of total energies with and without a core hole, corrected on a surface for the hole's periodic images. Each functional takes the same structure, which r²SCAN+rVV10 in our DFT code relaxed, mostly from a learned potential's proposal. Each element's binding energies are tied to one measured line, so the functionals' agreement on their size shows little, and it's their changes between members that test them. The runs have a frozen core, and on our test molecules r²SCAN's 2p shifts of Al, Si, P and S were on average 6 to 7% larger than all-electron PySCF's, by up to 0.6 eV, and some metals' were off by as large a share or more. A small shift whose initial- and final-state parts nearly cancel can be off by a larger one. A member with unlike atoms of an element gives the sort that its note names. Unless the quantity names an element, that atom can be of another element from one member to the next, as the one that binds comes first. Outside metals each face has its own zero, its vacuum level, so a change of binding energy between faces includes that of their potentials, and spectra wouldn't show it as it stands. Members can differ in their site and coverage, and their own records have the known errors."], "members": [{"member": "hydroxylated monoclinic HfO₂(-111), with 2.3 terminal OH and 2.3 bridging OH per nm²", "note": "4f7/2 of surface Hf bonded to 6 O, and to O of the species; its sort is unchecked against measurements", "r²SCAN": 0.06, "HSE06": 0.07, "PBEsol": 0.04}, {"member": "hydroxylated monoclinic HfO₂(001), with 7.6 bridging OH per nm²", "note": "4f7/2 of surface Hf bonded to 6 O, and to O of the species; its sort is unchecked against measurements", "r²SCAN": -0.02, "HSE06": -0.01, "PBEsol": -0.01}, {"member": "amorphous HfO₂ with 6.7 OH per nm²", "note": "4f7/2 of surface Hf bonded to 6 O, and to O of the species; its sort is unchecked against measurements", "r²SCAN": 0.48, "HSE06": 0.53, "PBEsol": 0.44}], "agreement": {"margin": 0.1, "all methods": {"on_each_member's_sign": {"agree": 1, "disagree": 0, "too_close_to_tell": 2}, "on_each_pair's_order": {"agree": 2, "disagree": 0, "too_close_to_tell": 1}}, "HSE06 against r²SCAN": {"on_each_member's_sign": {"agree": 1, "disagree": 0, "too_close_to_tell": 2}, "on_each_pair's_order": {"agree": 2, "disagree": 0, "too_close_to_tell": 1}, "mean_difference": 0.0233, "mean_absolute_difference_as_percent_of_the_mean_size": 12.5, "mean_absolute_difference_in_changes_between_members_as_percent_of_their_mean_size": 8.0}, "PBEsol against r²SCAN": {"on_each_member's_sign": {"agree": 1, "disagree": 0, "too_close_to_tell": 2}, "on_each_pair's_order": {"agree": 2, "disagree": 0, "too_close_to_tell": 1}, "mean_difference": -0.0167, "mean_absolute_difference_as_percent_of_the_mean_size": 12.5, "mean_absolute_difference_in_changes_between_members_as_percent_of_their_mean_size": 10.0}}}]}